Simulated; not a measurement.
{"formula": "FeSi2", "space_group": "P4/mmm", "property": "phonon-limited electrical resistivity", "method": {"name": "An attempt at harmonic phonons and their coupling to the electrons by linear response in r²SCAN, without spin–orbit coupling, and then at the Boltzmann equation, whose result our own script scales to the converged plasma energy", "program": "dft", "known_error": "In our tests it gave 0.35 to 1.6 times the measured resistivities of 37 compounds, and typically 0.85 times."}, "notes": ["The remaining notes are on the crystal's structure and ground state.", "A real form can lie above another if it is made at high pressure or temperature. DFT can also misrank two forms, as r²SCAN puts rutile above anatase, and hcp Co above bcc.", "r²SCAN puts the magnetic metals Cr, Fe and Co too low in energy beside many of their compounds, so one that has been made can seem unstable, most of all where that element is among its competing phases."], "caution": "Some of these results are doubtful; see the notes after them.", "structure": {"cell": {"a": 2.684, "c": 5.102}, "sites": [["Fe", "1a", 0, 0, 0], ["Si", "2h", 0.5, 0.5, 0.2708]], "relaxed_in": "r²SCAN", "starting_structure": "a calculated one from the Materials Project"}, "values": {"resistivity_300K_microohm_cm": null}, "ground_state": {"method": "r²SCAN", "program": "dft", "energy_above_hull_meV_per_atom": 71, "magnetic_order": "ferromagnetic", "kind_of_order_is_decided_in_this_method": false}, "notes_on_the_results": {"notes": ["No value is given. The ground state has moments, which a run in PBEsol didn't keep, and this calculation is of the crystal without them.", "The run's numbers follow all the same. They may be far off.", "The DFT code relaxed the crystal again in r²SCAN, where its volume is 0.2% smaller. Linear response gave its harmonic phonons and their coupling to the electrons, on a mesh that stands for a supercell 13 Å wide. The electrons' smearing of 0.4 eV, with which the phonons were calculated, can hide a weak charge-density wave. For the sums over the Fermi surface, the phonons and their coupling were interpolated onto a much denser mesh.", "By the Boltzmann equation, phonons give a perfect crystal 29.4 μΩ cm at 300 K, as the inverse of its mean conductivity. It is 27.3 in the plane of a and b, and 34.9 along c.", "Carriers, in r²SCAN: a plasma energy of 2.43 eV, 0.28 states per eV per atom at the Fermi level, and a root mean square speed of 0.31 × 10⁶ m/s. The plasma energy is a root mean square over directions. It is 2.54 in the plane of a and b, and 2.19 along c. The density of states is averaged over much less than 0.1 eV, and a mean over that range differs from it.", "Scattering: λ = 0.17, and λ_tr = 0.16 with each collision counted by how much it turns the current. Half of λ_tr comes from phonons under 37.4 meV. The lifetime, by Drude's formula, is 28.2 fs.", "In μΩ cm, the resistivity is 1207 λ_tr over the square of the plasma energy in eV, times 0.83 for how fully 300 K excites the phonons, and times 1.06 for the rest: the current favours the states that scatter least, and the bands change within kT of the Fermi level. With only the temperature and the phonons' excitation changed, as in Ziman's formula, it rises by 0.453% per K at 300 K, and falls to 1.6 μΩ cm at 77 K, where that formula errs high. Half of the resistivity at 77 K comes from phonons under 22.9 meV.", "The mean free path, weighted by the current, is 14.7 nm. A square wire 8 nm wide along a, the best of three directions at right angles, would have 70.8 μΩ cm, if its walls scatter every electron diffusely. Wires in other directions may differ: in our two tests on cubic metals, they gave up to 7% more in NiAl, and about twice as much in ReO₃.", "By Drude's formula, the resistivity is scaled from the plasma energy on the Fermi surface's mesh to the converged one. The mean free path isn't scaled, and its change with the mesh isn't given. With an eighth of the points on the mesh for the Fermi surface, the resistivity comes out within 1%, and changes by up to 5% along single directions, and the wire's differs by 8%. That is usually mostly the coarser mesh's own error, and no error bar. The full mesh's density of states is within 3% of the converged one. The phonons' own mesh wasn't refined. The phonons were calculated directly at none of the wavevectors that would double the primitive cell, so an instability there could be missed.", "The remaining notes are on the crystal's structure and ground state.", "The crystal lies 71 meV per atom above another structure of this formula, a measured one (COD 2106045) in space group Cmce.", "The magnetic order is undecided, since the lowest states are too close to rank with confidence. DFT often gives a metal weak moments that the real one lacks, so this one's may not be real."]}, "run_times": {"this_property": ["r²SCAN single point (3 atoms, 216 k-points): 4 s on 4 vCPUs (AMD EPYC).", "r²SCAN relaxation (3 atoms, 980 k-points, 6 steps): 7 s on 4 vCPUs (AMD EPYC).", "r²SCAN relaxation (3 atoms, 5,776 k-points, 4 steps): 9 s on 16 vCPUs (AMD EPYC).", "r²SCAN DFPT electron–phonon coupling with its ground state, Boltzmann resistivity and Eliashberg equations (3 atoms, 600 k-points, 75-point q-mesh, 16,200-point fine k- and q-mesh): 21 min on 16 vCPUs (AMD EPYC).", "Together these used 5.6 vCPU-hours."]}}